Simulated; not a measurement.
{"formula": "Ba2Ca2BiAsO", "space_group": "I4mm", "property": "piezoelectric response", "method": {"name": "r²SCAN+rVV10, from the Berry phases and stresses of strained cells, the Born charges and the vibrations at Γ, at 0 K, with the response to a field in r²SCAN", "program": "dft", "known_error": "In our tests of r²SCAN on three crystals like wurtzite, d₃₃ was 2 to 20% from the measured one, and a soft crystal's coefficients, or those whose electrons' and atoms' parts largely cancel, can be much further off."}, "notes": ["The coefficients are the independent ones of one domain, in Voigt's notation, with x along a and y in the plane of a and b. e is for a held strain, and d for a free crystal. Both change sign in the inverted crystal.", "The remaining notes are on the crystal's structure and ground state.", "The ground state's two gaps alone don't show whether spin–orbit coupling has inverted the bands.", "Without spin–orbit coupling, the gap in r²SCAN+rVV10 of a compound of Pb, Bi or Po can be far wider than the real one, as it is in PbTe and Bi₂Te₃.", "With spin–orbit coupling a gap in r²SCAN+rVV10 is usually too narrow, unless the bands are inverted, so it needn't be nearer the real one than the gap without."], "caution": "Some of these results are doubtful; see the notes after them.", "values": {"largest_longitudinal_e_C_per_m2": 0.44, "largest_longitudinal_d_pC_per_N": 7.6, "largest_shear_d_pC_per_N": 8.1, "size_of_hydrostatic_d_pC_per_N": 1.2, "largest_longitudinal_g_mV_m_per_N": 42.3, "largest_thickness_coupling_k2_percent": 1.4, "largest_shear_thickness_coupling_k2_percent": 1.2, "largest_clamped_film_e31f_C_per_m2": 0.36, "largest_harvesting_figure_GPa": 0.71, "e_C_per_m2": {"e15": 0.02, "e31": -0.23, "e33": 0.44}, "d_pC_per_N": {"d15": 1.1, "d31": -3.2, "d33": 7.6}, "elastic_constants_GPa": {"C11": 91.0, "C12": 34.0, "C13": 22.4, "C33": 76.3, "C44": 22.2, "C66": 54.3}}, "structure": {"cell": {"a": 4.805, "c": 17.483}, "sites": [["Ba", "2a", 0, 0, 0], ["Ba", "2a", 0, 0, 0.3368], ["Ca", "4b", 0, 0.5, 0.1577], ["Bi", "2a", 0, 0, 0.7905], ["As", "2a", 0, 0, 0.5391], ["O", "2a", 0, 0, 0.1545]], "relaxed_in": "r²SCAN+rVV10", "starting_structure": "a calculated one from the Open Quantum Materials Database"}, "ground_state": {"method": "r²SCAN+rVV10", "program": "dft", "energy_above_hull_meV_per_atom": 13, "magnetic_order": "none"}, "notes_on_the_results": {"notes": ["The longitudinal e is largest in size along c, at +0.44 C/m². Of that, −0.10 comes from the electrons with the atoms held, and +0.54 from the atoms' shifts.", "A plate's most nearly longitudinal thickness vibration has a coupling k² of up to 1.4%, with the plate's normal along c. Along it, the static permittivity with the cell held is 19.8, and the stiffness against stretching is 76 GPa. A shear thickness vibration's k² is up to 1.2%, with the normal along (x, y, z) = (0.59, 0.00, 0.80). Its motion is along (x, y, z) = (0.79, 0.00, −0.61), with an e of 0.26 C/m² in size and a stiffness at zero field of 29.9 GPa. The static permittivity along that normal is 20.2.", "In a film that its substrate holds in the plane, the transverse coefficient e₃₁,f, which is the charge on its faces for a stretch in the plane, is up to 0.36 C/m² in size, with the film's normal along c. With that normal, e₃₁,f is −0.36 C/m² for any stretch in the plane. Of the −0.36, +0.06 comes from the electrons with the atoms held, and −0.42 from the atoms' shifts, to which the vibration at 68 cm⁻¹ (76% Ba and 15% Bi, by kinetic energy) gives −0.47. The harvesting figure e₃₁,f²/ε is up to 0.71 GPa, with the normal along c, where the film's relative permittivity is 20.1.", "In size, the largest longitudinal d is 7.6 pC/N, along c. The largest voltage coefficient g of a plate with electrodes on its faces, which is d over the free crystal's permittivity, both along its normal, is 42.3 mV m/N, along c. The largest shear coefficient of any cut is 8.1 pC/N in size, with the field along any direction 36° from c, and the shear in a plane that contains the field. The hydrostatic coefficient, which is the polarisation that an equal pressure on all sides gives, is 1.2 pC/N in size. For a field along the polar axis, in whichever sense gives the larger result, the least of the three principal strain coefficients is −3.2 pC/N.", "Spin–orbit coupling more than halves the gap in r²SCAN+rVV10, so these values, which leave it out, may be far off."]}, "run_times": {"this_property": ["r²SCAN+rVV10 finite-difference Γ-point phonons with their ground state (7 atoms, 243 k-points): 89 s on 16 vCPUs (AMD EPYC).", "r²SCAN DFPT permittivity and Born charges with their ground state (7 atoms, 243 k-points, further k-points of its own for the field's response): 57 s on 16 vCPUs (AMD EPYC).", "r²SCAN+rVV10 single point with Berry-phase polarisation, 5 runs (7 atoms, 10×10×10 k-mesh): 13 to 53 s each on 16 vCPUs, summing to 2.3 min.", "Together these used 75 vCPU-minutes."]}}